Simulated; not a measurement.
{"formula": "MoTe2", "space_group": "P6_3/mmc", "property": "a calculation that gave no result", "of": {"calculation": "the study of a defect in HSE06", "settings": {"put": "Re", "on": "Mo", "light": true}}, "method": {"name": "the study of a defect in HSE06, for the crystal as relaxed in r²SCAN+rVV10", "program": "VASP 6.6.1"}, "notes": ["The remaining notes are on the crystal's structure and ground state.", "Without spin–orbit coupling, a narrow gap in r²SCAN+rVV10 of a compound of Sb, Te, Hg or Tl can be too wide as well as too narrow."], "structure": {"cell": {"a": 3.542, "c": 14.18}, "sites": [["Mo", "2c", "1/3", "2/3", 0.25], ["Te", "4f", "1/3", "2/3", 0.6234]], "relaxed_in": "r²SCAN+rVV10", "starting_structure": "a measured one from the Crystallography Open Database"}, "ground_state": {"method": "r²SCAN+rVV10", "program": "our DFT code", "energy_above_hull_meV_per_atom": 0, "magnetic_order": "none"}, "notes_on_the_results": {"notes": ["Not enough of the hybrid's runs finished soundly to give an energy."]}, "run_times": {"this_calculation": ["Our DFT code, r²SCAN single point, 2 runs (6 atoms): 9 s (363 k-points) and 11 s (98 k-points) on 4 vCPUs.", "Our DFT code, r²SCAN single point with band energies, 3 runs (6 atoms): from 5 s (243 k-points, bands at 14 k-points) to 10 s (243 k-points, bands at 91 k-points) on 4 vCPUs, summing to 21 s.", "Our DFT code, HSE06 single point with band energies (6 atoms, 128 k-points, bands at 3 k-points): 39 s on 16 vCPUs (AMD EPYC).", "Our DFT code, HSE06 single point (6 atoms, 128 k-points): 21 s on 16 vCPUs (AMD EPYC).", "Our DFT code, r²SCAN DFPT Γ-point phonons, permittivity and Born charges with their ground state (6 atoms, 243 k-points, 243-point k-mesh for the density and further k-points of its own for the field's response): 24 s on 16 vCPUs (AMD EPYC).", "pydefect, finite-size charge corrections, 24 runs: 2 to 3 s each on 4 vCPUs, summing to 54 s."]}}